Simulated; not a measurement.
{"series": "Guests on O's site in TeO2 (P4_12_12)", "what_changes": "the guest", "about": "These values are gathered from the members' own records, and the series may have further members that aren't given here. A pair of members is compared in the methods that have both. The methods disagree on it if two put it in opposite orders, each by more than any stated margin, and it's otherwise too close to tell if one is within that margin. Signs are counted likewise. A percentage is null where the mean size is within the margin. Agreement between methods doesn't show that they're right.", "quantities": [{"quantity": "the donor level, at which it stops being positive, in eV below the conduction-band bottom", "methods_and_checks": ["Each member is one guest atom in a supercell at one k-point, corrected for the cell's size, and usually by a larger cell in r²SCAN, which in narrow gaps has four. With VASP its structures were searched for in PBEsol and relaxed in r²SCAN, with rVV10 where that is named. The hybrids HSE06 and DD-RSH-CAM, in our DFT code, start mainly from those and from each other's, and r²SCAN's levels are set against HSE06's band edges, so the three aren't independent. Spin–orbit coupling is left out. Where an element has several sites, members may be on different ones. A value that isn't settled is left out, and the members' own records have further doubts. On 104 measured levels r²SCAN was 14% of the gap off on average, which passed our mark. It missed on 3d metals on a site and in Ge. On 105 measured levels HSE06 was 13% of the gap off on average, which passed our mark. It missed on 3d metals on a site, on interstitials and in Ge. On 98 measured levels DD-RSH-CAM was 16% of the gap off on average, which passed our mark. It missed on 3d metals on a site, on interstitials, in Ge, on single acceptors, on interstitial hydrogen and on 3d metals. The tests of the method as it's run here weren't blind: the calculation, and our rules for which values count, were refined after results on those cases had been seen, though nothing was fitted to them. In earlier blind tests against measurement, all three passed our mark on hydrogen and missed it on single donors, and r²SCAN passed it on 3d metals and missed it on single acceptors. A level in the gap is never negative, so the tally of signs says nothing here."], "members": [{"member": "H", "note": "It is (+1/−1) in each method.", "r²SCAN": 1.25, "HSE06": 1.38, "DD-RSH-CAM": 1.73}, {"member": "F", "note": "It is (+1/−1) in each method.", "r²SCAN": 1.29, "HSE06": 1.39, "DD-RSH-CAM": 1.74}, {"member": "P", "note": "It isn't settled in r²SCAN and HSE06.", "DD-RSH-CAM": 1.04}, {"member": "S", "note": "It is (+4/0) in each method.", "r²SCAN": 2.73, "HSE06": 2.8, "DD-RSH-CAM": 3.23}, {"member": "Cl", "note": "It is (+1/−1) in each method.", "r²SCAN": 1.15, "HSE06": 1.24, "DD-RSH-CAM": 1.6}, {"member": "As", "note": "It is (+1/−1) in r²SCAN and HSE06. It is (+3/−1) in DD-RSH-CAM.", "r²SCAN": 1.88, "HSE06": 1.97, "DD-RSH-CAM": 2.38}, {"member": "Se", "note": "It is (+2/0) in each method.", "r²SCAN": 2.69, "HSE06": 2.78, "DD-RSH-CAM": 3.17}], "agreement": {"margin": 0.05, "all methods": {"on_each_member's_sign": {"agree": 6, "disagree": 0}, "on_each_pair's_order": {"agree": 13, "disagree": 0, "too_close_to_tell": 2}}, "r²SCAN against DD-RSH-CAM": {"on_each_member's_sign": {"agree": 6, "disagree": 0}, "on_each_pair's_order": {"agree": 13, "disagree": 0, "too_close_to_tell": 2}, "mean_difference": -0.477, "mean_absolute_difference_as_percent_of_the_mean_size": 20.6, "mean_absolute_difference_in_changes_between_members_as_percent_of_their_mean_size": 3.1}, "HSE06 against DD-RSH-CAM": {"on_each_member's_sign": {"agree": 6, "disagree": 0}, "on_each_pair's_order": {"agree": 13, "disagree": 0, "too_close_to_tell": 2}, "mean_difference": -0.382, "mean_absolute_difference_as_percent_of_the_mean_size": 16.5, "mean_absolute_difference_in_changes_between_members_as_percent_of_their_mean_size": 4.7}}}, {"quantity": "the acceptor level, at which it turns negative, in eV above the valence-band top", "methods_and_checks": ["Each member is one guest atom in a supercell at one k-point, corrected for the cell's size, and usually by a larger cell in r²SCAN, which in narrow gaps has four. With VASP its structures were searched for in PBEsol and relaxed in r²SCAN, with rVV10 where that is named. The hybrids HSE06 and DD-RSH-CAM, in our DFT code, start mainly from those and from each other's, and r²SCAN's levels are set against HSE06's band edges, so the three aren't independent. Spin–orbit coupling is left out. Where an element has several sites, members may be on different ones. A value that isn't settled is left out, and the members' own records have further doubts. On 104 measured levels r²SCAN was 14% of the gap off on average, which passed our mark. It missed on 3d metals on a site and in Ge. On 105 measured levels HSE06 was 13% of the gap off on average, which passed our mark. It missed on 3d metals on a site, on interstitials and in Ge. On 98 measured levels DD-RSH-CAM was 16% of the gap off on average, which passed our mark. It missed on 3d metals on a site, on interstitials, in Ge, on single acceptors, on interstitial hydrogen and on 3d metals. The tests of the method as it's run here weren't blind: the calculation, and our rules for which values count, were refined after results on those cases had been seen, though nothing was fitted to them. In earlier blind tests against measurement, all three passed our mark on hydrogen and missed it on single donors, and r²SCAN passed it on 3d metals and missed it on single acceptors. A level in the gap is never negative, so the tally of signs says nothing here."], "members": [{"member": "H", "note": "It is (+1/−1) in each method.", "r²SCAN": 2.92, "HSE06": 2.82, "DD-RSH-CAM": 3.24}, {"member": "F", "note": "It is (+1/−1) in each method.", "r²SCAN": 2.88, "HSE06": 2.8, "DD-RSH-CAM": 3.23}, {"member": "S", "note": "It is (0/−2) in each method.", "r²SCAN": 3.31, "HSE06": 3.25, "DD-RSH-CAM": 3.69}, {"member": "Cl", "note": "It is (+1/−1) in each method.", "r²SCAN": 3.02, "HSE06": 2.96, "DD-RSH-CAM": 3.37}, {"member": "As", "note": "It is (+1/−1) in r²SCAN and HSE06. It is (+3/−1) in DD-RSH-CAM.", "r²SCAN": 2.29, "HSE06": 2.22, "DD-RSH-CAM": 2.59}, {"member": "Se", "note": "It is (0/−2) in each method.", "r²SCAN": 3.27, "HSE06": 3.22, "DD-RSH-CAM": 3.63}], "agreement": {"margin": 0.05, "all methods": {"on_each_member's_sign": {"agree": 6, "disagree": 0}, "on_each_pair's_order": {"agree": 13, "disagree": 0, "too_close_to_tell": 2}}, "HSE06 against r²SCAN": {"on_each_member's_sign": {"agree": 6, "disagree": 0}, "on_each_pair's_order": {"agree": 13, "disagree": 0, "too_close_to_tell": 2}, "mean_difference": -0.07, "mean_absolute_difference_as_percent_of_the_mean_size": 2.4, "mean_absolute_difference_in_changes_between_members_as_percent_of_their_mean_size": 5.0}, "DD-RSH-CAM against r²SCAN": {"on_each_member's_sign": {"agree": 6, "disagree": 0}, "on_each_pair's_order": {"agree": 13, "disagree": 0, "too_close_to_tell": 2}, "mean_difference": 0.343, "mean_absolute_difference_as_percent_of_the_mean_size": 11.6, "mean_absolute_difference_in_changes_between_members_as_percent_of_their_mean_size": 8.2}}}, {"quantity": "formation energy from the elements at 0 K, with the Fermi level in mid-gap, in eV", "methods_and_checks": ["The guest comes from its element at 0 K, and any atom that it replaces returns to its own, so no compound limits their chemical potentials. The Fermi level is in the middle of HSE06's gap, and each method has its own lowest charge there. The elements have r²SCAN's structures and magnetic orders in each method, but for weak moments and moves worth under 0.05 eV, and any change that r²SCAN found in a larger supercell is added in each. Unless it's noted otherwise, the r²SCAN and rev-vdW-DF2 values are VASP's, shifted by our DFT code's difference from it on single points in r²SCAN. The HSE06 value comes from the same code and supercells as its levels, with no dispersion forces. The rev-vdW-DF2 value comes from single points in VASP on r²SCAN's structures and spins, at each charge within 0.5 eV of the lowest in r²SCAN. HSE06's and rev-vdW-DF2's formation energies haven't been checked against measurements."], "members": [{"member": "H", "r²SCAN": 2.51, "HSE06": 2.45, "rev-vdW-DF2": 2.48}, {"member": "N", "r²SCAN": 3.76, "rev-vdW-DF2": 3.66}, {"member": "F", "r²SCAN": -0.96, "HSE06": -0.87, "rev-vdW-DF2": -0.91}, {"member": "P", "r²SCAN": 2.18, "rev-vdW-DF2": 2.17}, {"member": "S", "r²SCAN": 2.74, "HSE06": 2.66, "rev-vdW-DF2": 2.6}, {"member": "Cl", "r²SCAN": 1.75, "HSE06": 1.88, "rev-vdW-DF2": 1.56}, {"member": "Se", "r²SCAN": 3.31, "HSE06": 3.21, "rev-vdW-DF2": 3.18}], "agreement": {"margin": 0.1, "all methods": {"on_each_member's_sign": {"agree": 7, "disagree": 0}, "on_each_pair's_order": {"agree": 21, "disagree": 0}}, "rev-vdW-DF2 against r²SCAN": {"on_each_member's_sign": {"agree": 7, "disagree": 0}, "on_each_pair's_order": {"agree": 21, "disagree": 0}, "mean_difference": -0.0786, "mean_absolute_difference_as_percent_of_the_mean_size": 3.8, "mean_absolute_difference_in_changes_between_members_as_percent_of_their_mean_size": 6.1}, "HSE06 against r²SCAN": {"on_each_member's_sign": {"agree": 5, "disagree": 0}, "on_each_pair's_order": {"agree": 10, "disagree": 0}, "mean_difference": -0.004, "mean_absolute_difference_as_percent_of_the_mean_size": 4.1, "mean_absolute_difference_in_changes_between_members_as_percent_of_their_mean_size": 6.6}}}, {"quantity": "its charge with the Fermi level in mid-gap", "methods_and_checks": ["Each member is one guest atom in a supercell at one k-point, corrected for the cell's size, and usually by a larger cell in r²SCAN, which in narrow gaps has four. With VASP its structures were searched for in PBEsol and relaxed in r²SCAN, with rVV10 where that is named. The hybrids HSE06 and DD-RSH-CAM, in our DFT code, start mainly from those and from each other's, and r²SCAN's levels are set against HSE06's band edges, so the three aren't independent. Spin–orbit coupling is left out. Where an element has several sites, members may be on different ones. A value that isn't settled is left out, and the members' own records have further doubts. On 104 measured levels r²SCAN was 14% of the gap off on average, which passed our mark. It missed on 3d metals on a site and in Ge. On 105 measured levels HSE06 was 13% of the gap off on average, which passed our mark. It missed on 3d metals on a site, on interstitials and in Ge. On 98 measured levels DD-RSH-CAM was 16% of the gap off on average, which passed our mark. It missed on 3d metals on a site, on interstitials, in Ge, on single acceptors, on interstitial hydrogen and on 3d metals. The tests of the method as it's run here weren't blind: the calculation, and our rules for which values count, were refined after results on those cases had been seen, though nothing was fitted to them. In earlier blind tests against measurement, all three passed our mark on hydrogen and missed it on single donors, and r²SCAN passed it on 3d metals and missed it on single acceptors. In the tallies, a charge of 0 or two equal charges count as too close to tell."], "members": [{"member": "H", "r²SCAN": 1.0, "HSE06": 1.0, "DD-RSH-CAM": 1.0}, {"member": "N", "r²SCAN": -1.0}, {"member": "F", "r²SCAN": 1.0, "HSE06": 1.0, "DD-RSH-CAM": 1.0}, {"member": "P", "r²SCAN": 1.0}, {"member": "S", "r²SCAN": 0.0, "HSE06": 0.0, "DD-RSH-CAM": 0.0}, {"member": "Cl", "r²SCAN": 1.0, "HSE06": 1.0, "DD-RSH-CAM": 1.0}, {"member": "Se", "r²SCAN": 0.0, "HSE06": 0.0, "DD-RSH-CAM": 0.0}], "agreement": {"all methods": {"on_each_member's_sign": {"agree": 3, "disagree": 0, "too_close_to_tell": 2}, "on_each_pair's_order": {"agree": 6, "disagree": 0, "too_close_to_tell": 4}}, "HSE06 against r²SCAN": {"on_each_member's_sign": {"agree": 3, "disagree": 0, "too_close_to_tell": 2}, "on_each_pair's_order": {"agree": 6, "disagree": 0, "too_close_to_tell": 4}, "mean_difference": 0.0, "mean_absolute_difference_as_percent_of_the_mean_size": 0.0, "mean_absolute_difference_in_changes_between_members_as_percent_of_their_mean_size": 0.0}, "DD-RSH-CAM against r²SCAN": {"on_each_member's_sign": {"agree": 3, "disagree": 0, "too_close_to_tell": 2}, "on_each_pair's_order": {"agree": 6, "disagree": 0, "too_close_to_tell": 4}, "mean_difference": 0.0, "mean_absolute_difference_as_percent_of_the_mean_size": 0.0, "mean_absolute_difference_in_changes_between_members_as_percent_of_their_mean_size": 0.0}}}, {"quantity": "the distance from the guest to its nearest atom at that charge, in Å", "methods_and_checks": ["It is VASP's, in the first supercell, after a search in PBEsol, and wasn't checked against measurement. Each functional relaxes from the last one's structure, and stops once it's predicted to gain under 8 meV more (16 in r²SCAN, after its first step), so distances may be a few hundredths of an Å off its own minimum, or still the last one's."], "members": [{"member": "H", "r²SCAN": 1.69}, {"member": "N", "r²SCAN": 1.91}, {"member": "F", "r²SCAN": 1.97}, {"member": "P", "r²SCAN": 1.51}, {"member": "S", "r²SCAN": 2.34}, {"member": "Cl", "r²SCAN": 2.49}, {"member": "Se", "r²SCAN": 2.46}]}]}